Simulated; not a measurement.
{"film": "amorphous In–Ga–Zn oxide (In:Ga:Zn = 2:1:1)", "defect": "an oxygen vacancy", "method": "Plane-wave PAW DFT in VASP 6.6.1, with the potentials In_d, Ga_d_GW, Zn, O and H, at 450 eV, in a periodic amorphous cell of about 72 metal atoms, made self-consistent at the one k-point (¼, ¼, ¼). Each run begins with a rough one in PBEsol, which in a charged cell gives a BRMIX warning, as it starts from neutral atoms. Every run is a single point at a structure that r²SCAN relaxed in our DFT code, in a cell that a learned potential had quenched. A defect's structure is a minimum from a search about one site. It needn't be the lowest there, nor its charge the stable one. The cell has one defect for about 100 O, and a uniform background cancels any charge. Its O are matched to the perfect film's by the least movement, which also names any vacant site, and a distance from the defect is from the nearest of that site and its H. r²SCAN and LAK are meta-GGAs, and HSE06 is a screened hybrid. A quadrupole coupling, as NMR sees it, is C_Q = eQV_zz/h, where V_zz is the largest principal value in size of the electric field gradient at the nucleus, with the atoms at rest and no spin. η is that tensor's asymmetry, from 0 to 1, and near 1 the sign of C_Q means little. Q is 2.85783 for ²H, −25.58 for ¹⁷O, 772 for ¹¹⁵In, 107 for ⁷¹Ga and 122 for ⁶⁷Zn, in mb (Pyykkö, Mol. Phys. 116, 1328, 2018), the last good to 8%. The cores are frozen, so their polarisation is left out. The atoms described are any H, any hydroxyl's O, the nearest metal to any H on metal and, where electrons are trapped, the nearby metal or pair of metals whose spheres gain most s electrons in r²SCAN. Beside an H, those must also match the metals that hold the electrons in our DFT code. If that leaves no O or no metal, the most changed one is added, which is that within 4 Å whose 1s level the defect moves most, up or down. In, Ga and Zn count as bonded to O within 2.65, 2.35 and 2.5 Å, and to H within 2.45, 2.2 and 2.25, and H to O within 1.3.", "film's_making": "The film is modelled by 8 cubic, periodic and stoichiometric cells of 171 atoms, with no surface and no hydrogen of their own. A learned potential cooled each from a melt, at 10 K/ps from 1,900 to 700 K, at no pressure. r²SCAN relaxed the cells to zero pressure, though a cube keeps a shear stress of about 1 GPa, and aged them: it put a vacancy (neutral, and +2) or a proton at each O, or a hydride beside each metal atom, relaxed, undid that and relaxed again, and kept any form that was over 0.04 eV lower with no O–O or metal–metal bond. A wider search can still find lower ones. A sputtered or ALD film isn't made so, and its structure may differ.", "known_errors": "Against PySCF's r²SCAN with all electrons in 11 small molecules, the gradients at In, Ga and Zn were on average 10 to 12% too small with the usual potentials, and 2 to 4% with semicore ones, which free the next s and p shells. With either they were about 4% too small at O, and 3% too large at H. In four cells of amorphous InGaZnO₄, semicore potentials raised In's by 10%, Ga's by 9% and Zn's by 4%. No value here is corrected for that. In five defects' cells with the usual potentials, a cutoff of 600 eV or four k-points moved an element's in r²SCAN by under 1% on average. No larger cell was tried, and no second code has repeated a film.", "lab_check": "Against seven measured couplings of Zn, Ga and O in crystalline oxides and hydroxides, r²SCAN's median miss was 20%, which misses our bar of 15%, LAK's 20% and HSE06's 18%. r²SCAN's were 20 to 26% too small at three Ga, 43% at the one Zn, and up to 17% too large at three O. With semicore potentials, which we tried afterwards, its median miss was 18%. We found none at In or H, or in a film.", "series": "Quadrupole couplings: oxygen vacancies in amorphous In–Ga–Zn oxide (In:Ga:Zn = 2:1:1)", "cell": {"name": "cell 6, site 131", "atoms_with_no_defect": "In36 Ga18 Zn18 O99", "side_Å": 13.0, "film's_density_g/cm³": 6.1}, "charge": "0", "metals_about_the_vacant_site_in_the_perfect_film": "In3", "atoms_within_4_Å_of_the_defect_or_described_below,_by_their_numbers_in_this_cell,_xyz_in_Å": "the vacant site: 0.00 0.00 0.00; In 25: -1.50 -0.60 -0.56; In 18: 0.03 1.81 -0.43; O 142: 1.11 1.41 1.44; In 31: 0.24 -0.48 2.25; O 117: -0.13 -2.39 -0.49; O 150: -1.55 -1.44 1.56; O 145: 2.18 -1.16 1.77; O 141: 1.50 1.60 -2.14; In 16: 1.85 -2.51 0.23; O 158: -1.79 2.22 -1.56; O 124: -1.17 2.82 1.20; O 121: 2.07 -1.78 -1.82; Ga 53: 0.26 -2.24 -2.41; O 157: -1.63 -1.62 -2.53; O 119: -3.62 -0.75 -0.54; In 11: 3.10 0.17 -2.11; In 0: 3.18 1.37 1.66; O 97: 0.78 3.79 -0.53", "about_this_form": ["In r²SCAN this form's highest filled level lies 0.3 to 0.7 eV under the conduction edge. "], "nuclei": [{"nucleus": "¹⁷O of atom 142", "is": "the most changed O within 4 Å", "neighbours_(and_how_many_O_each_metal_has)": "In at 2.08 Å (4 O), In at 2.20 Å (5 O), In at 2.22 Å (5 O), In at 2.23 Å (5 O)", "from_the_defect_Å": 2.3, "in_the_perfect_film": "In at 2.04 Å (4 O), In at 2.12 Å (5 O), In at 2.21 Å (6 O), In at 2.35 Å (6 O)", "moved_from_there_Å": 0.36, "in_the_perfect_film_in_r²SCAN": {"C_Q_MHz": -2.38, "η": 0.14}, "C_Q_MHz": {"r²SCAN": -2.18, "LAK": -2.12, "HSE06": -2.25}, "η": {"r²SCAN": 0.18, "LAK": 0.15, "HSE06": 0.16}}, {"nucleus": "¹¹⁵In of atom 25", "is": "a metal with a share of the trapped electrons", "neighbours": "O at 2.13, 2.22, 2.26 and 2.29 Å; nearest metal In at 2.87 Å", "from_the_defect_Å": 1.71, "in_the_perfect_film": "O at 2.02, 2.06, 2.12, 2.17 and 2.22 Å; nearest metal Ga at 3.00 Å", "moved_from_there_Å": 0.45, "s_electrons_gained_in_r²SCAN": 0.14, "in_the_perfect_film_in_r²SCAN": {"C_Q_MHz": 314, "η": 0.84}, "C_Q_MHz": {"r²SCAN": -244, "LAK": -260, "HSE06": -264}, "η": {"r²SCAN": 0.4, "LAK": 0.38, "HSE06": 0.39}}, {"nucleus": "¹¹⁵In of atom 18", "is": "a metal with a share of the trapped electrons", "neighbours": "O at 2.11, 2.18, 2.20, 2.26 and 2.26 Å; nearest metal In at 2.87 Å", "from_the_defect_Å": 1.86, "in_the_perfect_film": "O at 2.06, 2.07, 2.19, 2.21, 2.23 and 2.25 Å; nearest metal Ga at 3.20 Å", "moved_from_there_Å": 0.26, "s_electrons_gained_in_r²SCAN": 0.05, "in_the_perfect_film_in_r²SCAN": {"C_Q_MHz": -261, "η": 0.23}, "C_Q_MHz": {"r²SCAN": -172, "LAK": -184, "HSE06": -185}, "η": {"r²SCAN": 0.55, "LAK": 0.5, "HSE06": 0.52}}], "other_atoms_within_4_Å": {"columns": "the atom (and its neighbours), its distance from the defect in Å, C_Q in MHz in the perfect film in r²SCAN, the same here in r²SCAN, LAK and HSE06, and η here in r²SCAN", "rows": ["In 31 (5 O, was 6 O) 2.31 -274 179 177 188 0.33", "O 117 (In3Ga) 2.45 3.53 2.38 2.23 2.63 0.64", "O 150 (In4) 2.63 -2.55 3.07 2.93 3.26 0.50", "O 145 (In3) 3.04 3.60 3.82 3.57 4.02 0.47", "O 141 (In4) 3.06 -3.11 2.86 2.60 3.07 0.78", "In 16 (5 O) 3.13 74 94 92 99 0.58", "O 158 (InGa2) 3.25 3.90 4.17 3.85 4.40 0.55", "O 124 (In3) 3.28 3.42 3.57 3.28 3.87 0.39", "O 121 (In3Ga) 3.28 -2.36 -2.00 -1.94 -2.05 0.85", "Ga 53 (5 O) 3.30 17.0 15.1 15.1 15.4 0.51", "O 157 (In3Ga) 3.42 1.34 -1.47 -1.46 -1.46 0.58", "O 119 (In2Zn2) 3.74 1.18 0.91 0.88 1.00 0.65", "In 11 (6 O) 3.75 -128 116 115 119 0.90", "In 0 (4 O) 3.84 109 161 160 168 0.26", "O 97 (In2Ga) 3.91 3.98 3.89 3.49 4.17 0.70"]}, "run_times": ["r²SCAN ground state, with core levels and field gradients, in VASP, 2 runs (170 to 171 atoms): 593 to 719 s each on 16 vCPUs (AMD EPYC, Intel Xeon).", "LAK ground state, with core levels and field gradients, in VASP (170 atoms): 1,703 s on 16 vCPUs (Intel Xeon).", "HSE06 ground state, with core levels and field gradients, in VASP (170 atoms): 4,579 s on 16 vCPUs (AMD EPYC)."]}